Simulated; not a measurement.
{"formula": "Pd5Cu2Al", "space_group": "Pbam", "property": "relaxed structure and formation energy", "method": {"name": "r²SCAN", "program": "dft", "known_error": "On alloys and other crystals with few anions or none in our tests, it missed measured formation enthalpies by 0.05 eV per atom and volumes by 1.5% on average. Its competing phases and elements may have used any of our builds. Put on one zero, their energies agreed within 0.13 meV per atom in nine of ten, but about one magnetic run in fifty ended in another state."}, "notes": ["A learned potential took the relaxation's first steps, and DFT finished it. No distortion of lower symmetry was looked for, except any that an order of spins or orbitals brings, so the crystal may be unstable against one.", "The hull is built from a list of measured and predicted phases of these elements, in the same method. Most of those were relaxed by a learned potential and then loosely by DFT, which in a few left the potential's cell as it was.", "In our tests the cohesive energies of 22 transition metals missed by 0.4 eV per atom on average, and a compound carries its elements' errors in proportion.", "The states at the Fermi level are averaged over about 0.1 eV.", "A label such as Pd1 counts that element's sites, in the structure's order.", "The formation energy is relative to fcc Pd (ferromagnetic in r²SCAN, unlike the real metal; the moments lower that metal by about 10 meV per Pd atom), fcc Cu and fcc Al.", "Our list of phases has no other structure of this formula, so none was compared."], "structure": {"cell": {"a": 5.302, "b": 10.296, "c": 4.062}, "sites": [["Pd", "2a", 0, 0, 0], ["Pd", "4g", 0.0972, 0.2631, 0], ["Pd", "4h", 0.1798, 0.6107, 0.5], ["Cu", "4h", 0.1741, 0.8666, 0.5], ["Al", "2c", 0, 0.5, 0]], "relaxed_in": "r²SCAN", "before_relaxation": {"source": "a calculated one from the Alexandria database", "space_group": "Pbam", "cell": {"a": 5.351, "b": 10.424, "c": 4.115}, "sites": [["Pd", "2a", 0, 0, 0], ["Pd", "4g", 0.0965, 0.2631, 0], ["Pd", "4h", 0.1784, 0.6103, 0.5], ["Cu", "4h", 0.1731, 0.8659, 0.5], ["Al", "2c", 0, 0.5, 0]]}}, "values": {"formation_energy_eV_per_atom": -0.403, "energy_above_hull_meV_per_atom": 8, "cohesive_energy_eV_per_atom": 4.39, "band_gap_eV": 0.0, "states_at_fermi_level_per_eV_per_atom": 0.25, "unenhanced_sommerfeld_coefficient_mJ_per_K2_per_mol_of_atoms": 0.58, "density_g_per_cm3": 10.28, "volume_Å3_per_atom": 13.86, "magnetic_order": "none", "dimensions_of_bonding": 3, "is_polar": false, "nearest_neighbours_Å": {"Pd–Al": 2.49, "Pd–Cu": 2.59}, "neighbours": {"Pd1": "4 Cu at 2.62 Å, 2 Al at 2.65 Å and 6 Pd (2 at 2.76 and 4 at 2.88 Å)", "Pd2": "1 Al at 2.49 Å, 4 Cu (2 at 2.59 and 2 at 2.82 Å) and 7 Pd at 2.66 to 2.83 Å", "Pd3": "2 Al at 2.52 Å, 4 Cu (3 at 2.63 and 1 at 2.69 Å) and 7 Pd at 2.82 to 2.97 Å", "Cu": "10 Pd at 2.59 to 2.82 Å and 2 Al at 3.00 Å", "Al": "8 Pd (2 at 2.49, 4 at 2.52 and 2 at 2.65 Å) and 4 Cu at 3.00 Å [distorted cuboctahedron]"}, "shortest_distances_of_other_pairs_Å": {"Cu–Cu": 3.31}, "lowest_mixture_of_other_formulas": [{"formula": "Pd6Cu2Al", "space_group": "Fmmm", "share_of_atoms": 0.375, "formation_energy_eV_per_atom": -0.371, "structure_is_from": "Alexandria"}, {"formula": "Pd4CuAl", "space_group": "Cmmm", "share_of_atoms": 0.375, "formation_energy_eV_per_atom": -0.502, "structure_is_by_analogy": true}, {"formula": "Pd6Cu5Al", "space_group": "Cmmm", "share_of_atoms": 0.25, "formation_energy_eV_per_atom": -0.337, "structure_is_from": "OQMD"}], "energy_above_that_mixture_meV_per_atom": 8}, "notes_on_the_results": {"notes": ["The relaxed crystal is itself among the listed phases, one from Alexandria.", "No lower state came from starting with parallel spins.", "Its electrons could fill whole bands, but these overlap the next by at least 1.61 eV."]}, "run_times": {"relaxation_and_ground_state": ["The learned potential PET-MAD, first guess at the structure, which DFT may not use (16 atoms): 11 s on 4 vCPUs (Intel Xeon).", "r²SCAN single point, 2 runs (16 atoms): 19 s (168 k-points, light settings) and 26 s (48 k-points, spin-polarised) on 4 vCPUs (Intel Xeon).", "r²SCAN single point, 3 runs (16 atoms): from 11 s (168 k-points, spin-polarised, light settings) to 15 s (400 k-points) on 16 vCPUs (AMD EPYC), summing to 38 s.", "r²SCAN relaxation, 2 runs (16 atoms): 18 s (400 k-points, 4 steps) and 19 s (180 k-points, 6 steps) on 16 vCPUs (AMD EPYC).", "r²SCAN single point with band energies (16 atoms, 210 k-points, bands at 197 k-points): 25 s on 16 vCPUs (AMD EPYC).", "Together these used 30 vCPU-minutes."]}}